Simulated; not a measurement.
{"formula": "PtAs2", "space_group": "Pa-3", "property": "point defect", "of": {"defect": "Si on As's site"}, "method": {"name": "DD-RSH-CAM supercell at one k-point, with the atoms held where r²SCAN left them after a search in PBEsol, and corrected for its size", "program": "VASP 6.6.1, with our DFT code for the band gap and the permittivities, and pydefect 0.10.1 for the correction", "known_error": "Four deep acceptors' levels were 0.4 to 1.2 eV deeper than measured."}, "notes": ["Charges from +1 to −1 were calculated, in a supercell of 48 atoms whose images lie 10.4 Å apart. There, at one mean-value k-point, away from Γ, VASP relaxed eight defect structures with PBEsol, and then, with r²SCAN, the best at each charge that the defect held. A relaxation stops, often at its first step in the second functional, once it is predicted to gain under 4 meV more in the first or 8 meV in the second, and that gain is counted. One that runs out of steps may have up to 50 meV left. The size correction (after Kumagai and Oba) uses a static permittivity of 27.", "This method can miss carriers that trap themselves on low-spin Co in its oxides, so it may miss one on Pt here, and a shallow level may in truth be deep.", "Only the nearest neighbours are listed, so longer bonds may be left out.", "A shallow level's depth isn't the hybrid's own, since the model takes its mass and permittivity from the study in r²SCAN."], "caution": "Some of these results are doubtful; see the notes after them.", "structure": {"cell": {"a": 6.009}, "sites": [["Pt", "4a", 0, 0, 0], ["As", "8c", 0.384, 0.384, 0.384]], "relaxed_in": "r²SCAN", "starting_structure": "a measured one from the Crystallography Open Database"}, "values": {"host_band_gap_eV": 0.37, "stable_charges": [0, -1], "transition_levels": [{"charges": "0/-1", "above_valence_band_eV": 0.0, "below_conduction_band_eV": 0.37, "kind": "shallow acceptor"}]}, "ground_state": {"method": "r²SCAN", "program": "our DFT code", "energy_above_hull_meV_per_atom": 0, "magnetic_order": "none"}, "notes_on_the_results": {"notes": ["VASP then ran DD-RSH-CAM on two of the defect's structures and on the perfect cell, with the atoms held. Those are the states that were stable in r²SCAN or might become so, and the hybrid hasn't tested any other charge. The valence-band top is the perfect cell's highest level, moved by r²SCAN's step from its k-point to the true top, and the gap of 0.4 eV is DD-RSH-CAM's by our DFT code. These values leave out spin–orbit coupling, which widens the ground state's gap by 0.02 eV. DD-RSH-CAM's share of exact exchange falls from 100% at short range to 4% at long range, which is the inverse of the crystal's electronic permittivity, and is half way between at 0.4 Å. Where a band edge is made of d levels whose shell isn't full, DD-RSH-CAM's gap can be far too wide: by 1 to 3 eV in the monoxides from MnO to NiO (Liu et al., 2020, J. Phys.: Condens. Matter 32, 015502). In our tests it is 0.7 eV too wide in TiO₂, whose shell is empty, and in LiCoO₂, whose cobalt has no moment, it is 6.5 eV where HSE06 gives 4.2.", "As the Fermi level rises through the gap, the defect's charge goes from 0 to −1. (0/−1) is shallow: no deeper state of its hole was found, and a hydrogen-like model with a calculated band mass of 0.22 free-electron masses binds it by under 0.01 eV. No positive state was found to be stable in the gap.", "Counting from the valence-band top, the study from r²SCAN's energies, in HSE06's gap of 0.6 eV, has (0/−1) shallow, under 0.01 eV from the valence-band top by a hydrogen-like model.", "At a charge of −1, it has 1 As at 2.38 Å and 3 Pt at 2.46 Å, where As had 1 As at 2.42 Å and 3 Pt at 2.51 Å.", "In DD-RSH-CAM some of the charge is in a band at a charge of 0, so that state is left out.", "These further numbers aren't settled. A state at a charge of 0 isn't counted, since some of the charge is in a band. If it is counted, then by DD-RSH-CAM's own states, at 0 and −1, (0/−1) lies 0.07 eV inside the valence band. The energy of so spread a hole depends on the cell. At its one k-point, the perfect crystal's highest filled level lies 0.31 eV below the valence-band top, and the hole gains up to 0.09 eV by exchange with itself.", "The remaining notes are on the crystal's structure and ground state.", "In r²SCAN, a gap as narrow as this crystal's is often half the real one, or less."]}, "run_times": {"this_property": ["Our DFT code, r²SCAN DFPT permittivity and Born charges with their ground state (12 atoms, 5×5×5 k-mesh, further k-points of its own for the field's response): 91 s on 4 vCPUs (Intel Xeon 6975P-C).", "Our DFT code, RPA@r²SCAN dielectric matrix at one q-point with its ground state (12 atoms, 4 k-points, 905 empty bands, 150 eV screening cutoff): 16 s on 16 vCPUs (AMD EPYC).", "Our DFT code, DD-RSH-CAM single point (12 atoms, 5×5×5 k-mesh): 61 s on 16 vCPUs (AMD EPYC).", "Our DFT code, DD-RSH-CAM's screened stand-in single point with band energies (12 atoms, 5×5×5 k-mesh, bands at 3 k-points): 2.3 min on 16 vCPUs (AMD EPYC).", "Our DFT code, r²SCAN single point (12 atoms, 54 k-points): 7 s on 4 vCPUs (AMD EPYC).", "Our DFT code, HSE06 single point with band energies (12 atoms, 5×5×5 k-mesh, bands at 3 k-points): 2.0 min on 16 vCPUs (AMD EPYC).", "Our DFT code, r²SCAN single point with band energies (12 atoms, 5×5×5 k-mesh, bands at 4 k-points): 7 s on 4 vCPUs (AMD EPYC).", "Our DFT code, r²SCAN DFPT Γ-point phonons, permittivity and Born charges with their ground state (12 atoms, 5×5×5 k-mesh, further k-points of its own for the field's response): 61 s on 16 vCPUs (Intel Xeon).", "pydefect, finite-size charge corrections, 8 runs: 2 to 3 s each on 4 vCPUs (AMD EPYC), summing to 17 s.", "Its runs, timed or not, include those on the perfect crystal, and the semilocal search for the defect's structures."]}}